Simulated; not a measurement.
{"formula": "Ni3Te2", "space_group": "R32", "property": "band gap", "method": {"name": "HSE06, without phonons or spin–orbit coupling, but for the values that name the coupling", "program": "dft", "known_error": "In our tests HSE06 closed several narrow gaps, of up to 0.3 eV, and an optical one of 0.75 eV. A zero can also be false where the real crystal has a lower symmetry."}, "notes": ["The calculation keeps the crystal's symmetry, so it could miss a gap that needs orbitals or charges to order, or atoms to pair."], "values": {"band_gap_eV": 0.0, "band_gap_with_spin_orbit_eV": 0.0}, "structure": {"cell": {"a": 6.334, "c": 7.592}, "sites": [["Ni", "9d", 0.2408, 0, 0], ["Te", "6c", 0, 0, 0.2643]], "relaxed_in": "r²SCAN", "starting_structure": "a calculated one from the Alexandria database"}, "ground_state": {"method": "r²SCAN", "program": "dft", "energy_above_hull_meV_per_atom": 0, "band_gap_eV": 0.0, "band_gap_with_spin_orbit_eV": 0.0, "magnetic_order": "none"}, "notes_on_the_results": {"notes": ["When HSE06 is made self-consistent with spin–orbit coupling, there is still no gap."]}, "run_times": {"this_property": ["HSE06 single point with band energies (5 atoms, 6×6×6 k-mesh, bands at 5 k-points): 38 s on 16 vCPUs (AMD EPYC).", "HSE06 single point (5 atoms, 6×6×6 k-mesh): 19 s on 16 vCPUs (AMD EPYC).", "r²SCAN+SOC single point with band energies (5 atoms, 500 k-points, with a search for the band edges over many further k-points): 14 s on 16 vCPUs (AMD EPYC).", "HSE06+SOC single point with band energies (5 atoms, 6×6×6 k-mesh, bands at 2 k-points): 6.3 min on 16 vCPUs (Intel Xeon).", "Together these used 2.0 vCPU-hours."]}}